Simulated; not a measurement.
{"formula": "MgZn3Se4", "space_group": "I-42m", "property": "point defect", "of": {"defect": "N on Se's site"}, "method": {"name": "HSE06 supercell at one k-point, with the atoms held where r²SCAN left them after a search in PBEsol, and corrected for its size", "program": "VASP 6.6.1, with our DFT code for the band gap and the permittivities, and pydefect 0.10.1 for the correction", "known_error": "Only two deep acceptors' levels were checked, which were 0.06 and 0.13 eV deeper than measured; it binds localised holes less deeply than our study in r²SCAN, by up to 2 eV in the widest gaps."}, "notes": ["Charges from +1 to −1 were calculated, in a supercell of 48 atoms whose images lie 10.7 Å apart. There, at one mean-value k-point, away from Γ, VASP relaxed eight defect structures with PBEsol, and then, with r²SCAN, the best at each charge that the defect held. A relaxation stops, often at its first step in the second functional, once it is predicted to gain under 4 meV more in the first or 8 meV in the second, and that gain is counted. One that runs out of steps may have up to 50 meV left. The size correction (after Kumagai and Oba) uses a static permittivity of 8.7.", "Only the nearest neighbours are listed, so longer bonds may be left out.", "The remaining notes are on the crystal's structure and ground state.", "The gap in r²SCAN is typically 20 to 30% too narrow, by our tests."], "caution": "Some of these results are doubtful; see the notes after them.", "structure": {"cell": {"a": 5.739, "c": 11.464}, "sites": [["Mg", "2a", 0, 0, 0], ["Zn", "2b", 0, 0, 0.5], ["Zn", "4d", 0, 0.5, 0.25], ["Se", "8i", 0.2422, 0.2422, 0.3718]], "relaxed_in": "r²SCAN", "starting_structure": "a calculated one from the Alexandria database"}, "values": {"host_band_gap_eV": 2.68, "stable_charges": [0, -1], "further_charges_may_be_stable": true, "transition_levels": [{"charges": "0/-1", "above_valence_band_eV": 0.03, "below_conduction_band_eV": 2.65}]}, "ground_state": {"method": "r²SCAN", "program": "our DFT code", "energy_above_hull_meV_per_atom": 11, "magnetic_order": "none"}, "notes_on_the_results": {"notes": ["VASP then ran HSE06 on two of the defect's structures and on the perfect cell, with the atoms held. Those are the states that were stable in r²SCAN or might become so, and the hybrid hasn't tested any other charge. The valence-band top is the perfect cell's highest level, moved by r²SCAN's step from its k-point to the true top, and the gap of 2.7 eV is HSE06's by our DFT code.", "As the Fermi level rises through the gap, the defect's charge goes from 0 to −1. (0/−1) lies 0.03 eV above the valence-band top and 2.65 eV below the conduction-band bottom. No positive state was found to be stable in the gap (but no starting structure put a second hole into the first one's distortion).", "Counting from the valence-band top, the study from r²SCAN's energies, in the same gap, has (0/−1) at 0.20 eV. That study's energy at a charge of 0 isn't plain r²SCAN's, whose self-interaction tends to spread a carrier. The trapped hole's energy is taken from its orbital, as calculated in the same structure without that carrier.", "At a charge of −1, it has 3 Zn at 1.96 Å and 1 Mg at 2.04 Å, where Se had 3 Zn at 2.46 Å and 1 Mg at 2.56 Å. At a charge of 0, with one unpaired electron and 60% of the atoms' spin on one N, it has 3 Zn at 2.02 to 2.07 Å and 1 Mg at 2.24 Å, where Se had 3 Zn at 2.46 Å and 1 Mg at 2.56 Å.", "HSE06 often makes so wide a gap too narrow, by a few tenths of an eV or, in the widest, by over 2 eV, so levels may lie further from one edge or both than is given, and one just inside the true gap may be missed."]}, "run_times": {"this_property": ["Our DFT code, r²SCAN single point (8 atoms, 75 k-points): 8 s on 4 vCPUs (Intel Xeon 6975P-C).", "Our DFT code, HSE06 single point with band energies (8 atoms, 75 k-points, bands at 1 k-point): 45 s on 16 vCPUs (Intel Xeon).", "Our DFT code, r²SCAN single point with band energies (8 atoms, 5×5×5 k-mesh, bands at 4 k-points): 6 s on 4 vCPUs (Intel Xeon 6975P-C).", "Our DFT code, r²SCAN DFPT Γ-point phonons, permittivity and Born charges with their ground state (8 atoms, 75 k-points, further k-points of its own for the field's response): 2.3 min on 4 vCPUs (Intel Xeon Platinum 8488C).", "pydefect, finite-size charge corrections, 14 runs: 2 s each on 4 vCPUs (Intel Xeon), summing to 28 s.", "Its runs, timed or not, include those on the perfect crystal, and the semilocal search for the defect's structures."]}}